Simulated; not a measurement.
{"formula": "V3Cr7", "space_group": "C2/m", "property": "Bader charges", "method": {"name": "r²SCAN, with Bader's analysis of the density", "program": "our DFT code", "known_error": "In our tests on over 100 crystals, our DFT code's and VASP's mean charges of an element differed by 0.01 e in the median, and by about 0.3 e at most, in perchlorates, where our DFT code's match a calculation with all the electrons."}, "notes": ["Sites are numbered by element in the order of the structure's list, and are given only where an element's atoms differ by 0.05 e or more.", "A Bader charge is not an oxidation state: in a salt it's usually smaller, and in an alloy it also counts how the atoms share the space.", "Our own script averages the atoms' charges, and gives any maximum of the density on a bond between two like atoms of a non-metal or metalloid to those atoms.", "Electrons between the atoms, as in an electride, count as an atom's unless the density has a maximum there.", "The remaining notes are on the crystal's structure and ground state.", "r²SCAN puts the magnetic metals Cr, Fe and Co too low in energy beside many of their compounds, so one that has been made can seem unstable, most of all where that element is among its competing phases.", "r²SCAN can give a metal moments that are too large, or that the real one lacks, and can choose the wrong order."], "values": {"mean_charges_e": {"V": 0.46, "Cr": -0.2}, "charges_of_unlike_sites_e": {"Cr1": -0.21, "Cr2": -0.25, "Cr3": -0.07, "Cr4": -0.26}, "mean_basin_volumes_Å3": {"V": 11.6, "Cr": 13.4}}, "structure": {"cell": {"a": 12.507, "b": 4.186, "c": 5.095, "beta": 105.45}, "sites": [["V", "2a", 0, 0, 0], ["V", "4i", 0.199, 0, 0.8066], ["Cr", "2c", 0, 0, 0.5], ["Cr", "4i", 0.1998, 0, 0.3015], ["Cr", "4i", 0.3993, 0, 0.5989], ["Cr", "4i", 0.4006, 0, 0.1009]], "relaxed_in": "r²SCAN", "starting_structure": "a calculated one from the Alexandria database"}, "ground_state": {"method": "r²SCAN", "program": "our DFT code", "energy_above_hull_meV_per_atom": 30, "magnetic_order": "ferrimagnetic"}, "run_times": {"this_property": ["Our DFT code, r²SCAN single point with Bader charges (10 atoms, 720 k-points, spin-polarised): 60 s on 16 vCPUs (AMD EPYC)."]}}